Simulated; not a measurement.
{"material": "Ta(110) on SiC(10−10) (4H structure)", "family": "metal films on ceramics with which they would react", "design": {"metal": "Ta(110)", "substrate": "4H-SiC(10-10)"}, "interface": "Ta(110) on SiC(10−10) (4H structure)", "metal_structure": "bcc", "model": "A clean film on a clean face, at 0 K. It is strained to a common cell with at least six of its atoms to a layer, and never to a smaller one or a multiple of that, even where the two lattices match, so it usually meets the face at many different sites. The work of adhesion is the work to part them, or twice the metal's surface energy if that is less. The contact angle follows from it by the Young–Dupré equation.", "method": "r²SCAN+rVV10 with PAW at 450 eV, in the DFT code. The learned potential PET-MAD searched for the face's reconstruction and the film's placing, and DFT relaxed the lowest that it found, with the ceramic's lower half held and the film's outer layers rigid. There is no dipole correction. Each material's crystal and surface energy, and an insulator's band edges, were calculated once beforehand, and aren't among this design's timed runs.", "check_against_measurements": {"summary": "This method failed its check. On 45 pairs that would react, changes in the work of adhesion were 1.3 J/m² from those of liquid drops, mostly read at second hand, where 0.45 was allowed and predicting none gives 0.94. Under half of the large changes had the right sign. The drops' works were divided by 0.78, for temperature. A real drop lies on the products of its reaction, while this film lies on the unreacted crystal. The angle was not scored, and the height and any barrier are unchecked.", "properties": {}}, "work_of_adhesion_J_per_m2": 3.91, "work_to_part_J_per_m2": 3.91, "work_to_part_before_sides_relax_J_per_m2": 5.21, "work_to_part_by_PET_MAD_J_per_m2": 3.59, "given_back_as_sides_relax_J_per_m2": {"film": 0.37, "ceramic": 0.93}, "contact_angle_degrees": 68, "metal_surface_energy_J_per_m2": 2.86, "ceramic_surface_energy_mean_of_both_faces_J_per_m2": 3.38, "first_layer_above_highest_ceramic_atom_angstrom": 1.64, "first_layer_to_nearest_ceramic_atom": {"Ta–Si": {"least_angstrom": 2.43, "mean_angstrom": 2.75, "film_atoms": 12, "film_atoms_near_the_least": 7, "near_means_within_angstrom": 0.35}, "Ta–C": {"least_angstrom": 2.08, "mean_angstrom": 2.72, "film_atoms": 12, "film_atoms_near_the_least": 2, "near_means_within_angstrom": 0.35}}, "in_the_top_angstrom_of_a_cell_of_the_bare_face": "3 C and 3 Si", "area_angstrom2": 92.9, "film_principal_strains": [0.0183, -0.0104], "angle_as_laid_between_film_shortest_in_plane_bond_and_face_shortest_repeat_degrees": 36.0, "k_mesh": [3, 3, 1], "electron_barrier_with_HSE06_edges_eV": 1.53, "ceramic_HSE06_gap_on_its_mesh_eV": 3.14, "barrier_range_over_the_middle_atoms_eV": 0.84, "barrier_definition": "The bulk's HSE06 conduction edge, lined up on the electrostatic potential at the slab's middle atoms, less the slab's r²SCAN+rVV10 Fermi level. The range is the span of those atoms' line-ups. That span is between single sites of a thin, relaxed slab, and isn't the mean's error. In 173 test designs the innermost atoms alone moved the mean by at most about 0.25 eV.", "bulk_HSE06_and_r2SCAN_edges_seconds_on_16_CPUs": 20, "crystals": ["SiC is indexed in P63mc, with a = 3.075 Å, c = 10.067 Å, as DFT relaxed it. It started from the Materials Project's entry mp-11714, which PET-MAD relaxed first."], "structure_relaxed_by_PET_MAD": {"cell_angstrom": [[9.224, 0.0, 0.0], [0.0, 10.067, 0.0], [0.0, 0.0, 29.389]], "elements": ["Si", "Si", "Si", "C", "C", "C", "Si", "Si", "Si", "Si", "Si", "Si", "C", "C", "C", "C", "C", "C", "Si", "Si", "Si", "C", "C", "C", "Si", "Si", "Si", "C", "C", "C", "Si", "Si", "Si", "Si", "Si", "Si", "C", "C", "C", "C", "C", "C", "Si", "Si", "Si", "C", "C", "C", "Si", "Si", "Si", "C", "C", "C", "Si", "Si", "Si", "Si", "Si", "Si", "C", "C", "C", "C", "C", "C", "Si", "Si", "Si", "C", "C", "C", "Si", "Si", "Si", "C", "C", "C", "Si", "Si", "Si", "Si", "Si", "Si", "C", "C", "C", "C", "C", "C", "Si", "Si", "Si", "C", "C", "C", "Ta", "Ta", "Ta", "Ta", "Ta", "Ta", "Ta", "Ta", "Ta", "Ta", "Ta", "Ta", "Ta", "Ta", "Ta", "Ta", "Ta", "Ta", "Ta", "Ta", "Ta", "Ta", "Ta", "Ta", "Ta", "Ta", "Ta", "Ta", "Ta", "Ta", "Ta", "Ta", "Ta", "Ta", "Ta", "Ta", "Ta", "Ta", "Ta", "Ta", "Ta", "Ta", "Ta", "Ta", "Ta", "Ta", "Ta", "Ta"], "positions_angstrom": [[1.537, 7.661, 5.551], [4.612, 7.661, 5.551], [7.687, 7.661, 5.551], [1.537, 9.376, 5.5], [4.612, 9.376, 5.5], [7.687, 9.376, 5.5], [9.224, 0.084, 6.136], [3.075, 0.084, 6.136], [6.149, 0.084, 6.136], [0.0, 4.964, 6.415], [3.075, 4.964, 6.415], [6.15, 4.964, 6.415], [0.0, 1.916, 6.32], [3.075, 1.916, 6.32], [6.15, 1.916, 6.32], [0.0, 6.797, 6.117], [3.075, 6.797, 6.117], [6.15, 6.797, 6.117], [1.538, 2.467, 7.105], [4.612, 2.467, 7.105], [7.687, 2.467, 7.105], [1.538, 4.372, 7.177], [4.612, 4.372, 7.177], [7.687, 4.372, 7.177], [0.0, 7.592, 8.034], [3.075, 7.592, 8.034], [6.149, 7.592, 8.034], [0.0, 9.459, 8.021], [3.075, 9.459, 8.021], [6.149, 9.459, 8.021], [1.537, 0.012, 8.9], [4.612, 0.012, 8.9], [7.687, 0.012, 8.9], [1.537, 5.043, 8.969], [4.612, 5.043, 8.969], [7.687, 5.043, 8.969], [1.537, 1.894, 8.959], [4.612, 1.894, 8.959], [7.687, 1.894, 8.959], [1.537, 6.922, 8.884], [4.612, 6.922, 8.884], [7.687, 6.922, 8.884], [0.0, 2.517, 9.816], [3.075, 2.517, 9.816], [6.149, 2.517, 9.816], [0.0, 4.41, 9.816], [3.075, 4.41, 9.816], [6.149, 4.41, 9.816], [1.533, 7.572, 10.728], [4.618, 7.571, 10.728], [7.688, 7.577, 10.738], [1.533, 9.447, 10.708], [4.618, 9.447, 10.707], [7.688, 9.45, 10.717], [9.225, -0.007, 11.614], [3.075, -0.008, 11.584], [6.15, -0.007, 11.613], [-0.012, 5.058, 11.6], [3.074, 5.051, 11.591], [6.16, 5.058, 11.6], [-0.009, 1.887, 11.588], [3.075, 1.886, 11.559], [6.16, 1.887, 11.587], [-0.001, 6.936, 11.644], [3.075, 6.925, 11.617], [6.152, 6.937, 11.644], [1.543, 2.528, 12.395], [4.608, 2.528, 12.393], [7.687, 2.51, 12.453], [1.516, 4.422, 12.431], [4.633, 4.422, 12.43], [7.686, 4.415, 12.511], [3.075, 7.526, 13.449], [6.136, 7.562, 13.5], [0.015, 7.562, 13.5], [3.076, 9.412, 13.365], [6.139, 9.435, 13.424], [9.236, 9.435, 13.426], [1.585, 10.053, 14.312], [4.567, 10.053, 14.309], [7.687, 9.982, 14.374], [1.541, 5.05, 14.206], [4.608, 5.05, 14.205], [7.686, 5.09, 14.288], [1.56, 1.87, 14.117], [4.591, 1.871, 14.114], [7.687, 1.835, 14.23], [1.555, 6.909, 14.398], [4.595, 6.909, 14.397], [7.687, 6.966, 14.408], [9.256, 2.487, 14.941], [3.076, 2.556, 14.972], [6.118, 2.486, 14.942], [9.261, 4.409, 15.185], [3.076, 4.364, 14.888], [6.112, 4.41, 15.186], [7.687, 11.388, 16.805], [12.302, 11.202, 17.096], [10.008, 13.15, 17.193], [7.687, 14.724, 16.963], [14.591, 13.152, 17.192], [12.299, 14.767, 16.923], [9.996, 16.392, 16.62], [7.686, 18.029, 16.609], [14.604, 16.389, 16.619], [12.299, 18.07, 16.418], [9.953, 9.642, 16.876], [14.644, 9.643, 16.872], [7.686, 9.657, 19.158], [12.297, 9.599, 19.174], [9.987, 11.301, 19.237], [7.686, 13.056, 19.24], [14.608, 11.302, 19.236], [12.298, 13.028, 19.287], [10.0, 14.84, 19.248], [7.687, 16.466, 19.142], [14.599, 14.839, 19.248], [12.3, 16.539, 19.128], [9.972, 18.065, 19.104], [14.623, 18.065, 19.105], [7.686, 11.379, 21.559], [12.298, 11.379, 21.559], [9.992, 13.057, 21.559], [7.686, 14.734, 21.559], [14.604, 13.057, 21.559], [12.298, 14.734, 21.559], [9.992, 16.412, 21.559], [7.686, 18.09, 21.559], [14.604, 16.412, 21.559], [12.298, 18.09, 21.559], [9.992, 9.701, 21.559], [14.604, 9.701, 21.559], [7.686, 9.701, 23.889], [12.298, 9.701, 23.889], [9.992, 11.379, 23.889], [7.686, 13.057, 23.889], [14.604, 11.379, 23.889], [12.298, 13.057, 23.889], [9.992, 14.734, 23.889], [7.686, 16.412, 23.889], [14.604, 14.734, 23.889], [12.298, 16.412, 23.889], [9.992, 18.09, 23.889], [14.604, 18.09, 23.889]]}, "structure_relaxed_by_DFT": {"cell_angstrom": [[9.224, 0.0, 0.0], [0.0, 10.067, 0.0], [0.0, 0.0, 29.389]], "elements": ["Si", "Si", "Si", "C", "C", "C", "Si", "Si", "Si", "Si", "Si", "Si", "C", "C", "C", "C", "C", "C", "Si", "Si", "Si", "C", "C", "C", "Si", "Si", "Si", "C", "C", "C", "Si", "Si", "Si", "Si", "Si", "Si", "C", "C", "C", "C", "C", "C", "Si", "Si", "Si", "C", "C", "C", "Si", "Si", "Si", "C", "C", "C", "Si", "Si", "Si", "Si", "Si", "Si", "C", "C", "C", "C", "C", "C", "Si", "Si", "Si", "C", "C", "C", "Si", "Si", "Si", "C", "C", "C", "Si", "Si", "Si", "Si", "Si", "Si", "C", "C", "C", "C", "C", "C", "Si", "Si", "Si", "C", "C", "C", "Ta", "Ta", "Ta", "Ta", "Ta", "Ta", "Ta", "Ta", "Ta", "Ta", "Ta", "Ta", "Ta", "Ta", "Ta", "Ta", "Ta", "Ta", "Ta", "Ta", "Ta", "Ta", "Ta", "Ta", "Ta", "Ta", "Ta", "Ta", "Ta", "Ta", "Ta", "Ta", "Ta", "Ta", "Ta", "Ta", "Ta", "Ta", "Ta", "Ta", "Ta", "Ta", "Ta", "Ta", "Ta", "Ta", "Ta", "Ta"], "positions_angstrom": [[1.537, 7.661, 5.551], [4.612, 7.661, 5.551], [7.687, 7.661, 5.551], [1.537, 9.376, 5.5], [4.612, 9.376, 5.5], [7.687, 9.376, 5.5], [9.224, 0.084, 6.136], [3.075, 0.084, 6.136], [6.149, 0.084, 6.136], [0.0, 4.964, 6.415], [3.075, 4.964, 6.415], [6.15, 4.964, 6.415], [0.0, 1.916, 6.32], [3.075, 1.916, 6.32], [6.15, 1.916, 6.32], [0.0, 6.797, 6.117], [3.075, 6.797, 6.117], [6.15, 6.797, 6.117], [1.538, 2.467, 7.105], [4.612, 2.467, 7.105], [7.687, 2.467, 7.105], [1.538, 4.372, 7.177], [4.612, 4.372, 7.177], [7.687, 4.372, 7.177], [0.0, 7.592, 8.034], [3.075, 7.592, 8.034], [6.149, 7.592, 8.034], [0.0, 9.459, 8.021], [3.075, 9.459, 8.021], [6.149, 9.459, 8.021], [1.537, 0.012, 8.9], [4.612, 0.012, 8.9], [7.687, 0.012, 8.9], [1.537, 5.043, 8.969], [4.612, 5.043, 8.969], [7.687, 5.043, 8.969], [1.537, 1.894, 8.959], [4.612, 1.894, 8.959], [7.687, 1.894, 8.959], [1.537, 6.922, 8.884], [4.612, 6.922, 8.884], [7.687, 6.922, 8.884], [0.0, 2.517, 9.816], [3.075, 2.517, 9.816], [6.149, 2.517, 9.816], [0.0, 4.41, 9.816], [3.075, 4.41, 9.816], [6.149, 4.41, 9.816], [1.534, 7.571, 10.723], [4.615, 7.571, 10.723], [7.687, 7.574, 10.73], [1.534, 9.448, 10.705], [4.616, 9.448, 10.705], [7.687, 9.448, 10.712], [9.224, -0.008, 11.608], [3.075, -0.004, 11.59], [6.15, -0.008, 11.608], [-0.009, 5.055, 11.593], [3.075, 5.056, 11.589], [6.159, 5.055, 11.593], [-0.008, 1.884, 11.584], [3.075, 1.89, 11.557], [6.157, 1.884, 11.584], [0.0, 6.932, 11.627], [3.075, 6.93, 11.615], [6.149, 6.932, 11.627], [1.543, 2.531, 12.391], [4.607, 2.531, 12.391], [7.687, 2.51, 12.44], [1.519, 4.422, 12.435], [4.63, 4.422, 12.435], [7.687, 4.407, 12.5], [3.075, 7.537, 13.451], [6.14, 7.557, 13.481], [0.009, 7.557, 13.481], [3.075, 9.427, 13.367], [6.144, 9.431, 13.406], [9.23, 9.431, 13.406], [1.567, 10.066, 14.307], [4.582, 10.066, 14.307], [7.687, 9.978, 14.363], [1.544, 5.059, 14.207], [4.606, 5.059, 14.207], [7.687, 5.075, 14.276], [1.554, 1.879, 14.108], [4.596, 1.879, 14.108], [7.687, 1.838, 14.225], [1.554, 6.92, 14.388], [4.596, 6.92, 14.388], [7.687, 6.944, 14.377], [9.257, 2.479, 14.943], [3.074, 2.548, 14.985], [6.116, 2.479, 14.943], [9.26, 4.41, 15.202], [3.075, 4.366, 14.902], [6.114, 4.41, 15.202], [7.687, 11.356, 16.788], [12.3, 11.149, 17.094], [10.015, 13.185, 17.166], [7.687, 14.692, 16.968], [14.582, 13.185, 17.166], [12.299, 14.876, 16.93], [9.981, 16.384, 16.62], [7.687, 18.018, 16.633], [14.617, 16.384, 16.62], [12.299, 18.055, 16.446], [9.944, 9.59, 16.849], [14.654, 9.59, 16.849], [7.687, 9.653, 19.13], [12.299, 9.571, 19.17], [9.984, 11.298, 19.171], [7.687, 13.024, 19.224], [14.614, 11.298, 19.171], [12.299, 13.023, 19.23], [9.995, 14.818, 19.226], [7.687, 16.45, 19.137], [14.602, 14.818, 19.226], [12.299, 16.527, 19.132], [9.958, 18.051, 19.098], [14.64, 18.051, 19.098], [7.686, 11.367, 21.473], [12.298, 11.367, 21.473], [9.992, 13.045, 21.473], [7.686, 14.723, 21.473], [14.604, 13.045, 21.473], [12.298, 14.723, 21.473], [9.992, 16.4, 21.473], [7.686, 18.078, 21.473], [14.604, 16.4, 21.473], [12.298, 18.078, 21.473], [9.992, 9.689, 21.473], [14.604, 9.689, 21.473], [7.686, 9.689, 23.803], [12.298, 9.689, 23.803], [9.992, 11.367, 23.803], [7.686, 13.045, 23.803], [14.604, 11.367, 23.803], [12.298, 13.045, 23.803], [9.992, 14.723, 23.803], [7.686, 16.4, 23.803], [14.604, 14.723, 23.803], [12.298, 16.4, 23.803], [9.992, 18.078, 23.803], [14.604, 18.078, 23.803]]}, "notes_on_the_results": {"warnings": ["By PET-MAD's energies of known phases, these two would react, by 0.57 eV an atom. This is their contact before any new phase has grown."]}, "run_times": ["search of a film's placings with PET-MAD (144 atoms): 113 s on 16 vCPUs (AMD EPYC).", "r²SCAN+rVV10 relaxation of a slab, 5 runs (48 to 144 atoms): 90 to 1,270 s each on 16 vCPUs (AMD EPYC, Intel Xeon).", "r²SCAN+rVV10 levels of a slab (144 atoms): 145 s on 16 vCPUs (Intel Xeon)."]}